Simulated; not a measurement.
{"formula": "Ba4As2O", "space_group": "I4/mmm", "property": "Seebeck coefficient against doping and temperature", "of": {"carriers": "holes"}, "method": {"name": "Boltzmann equation at a constant relaxation time, on r²SCAN's bands with spin–orbit coupling and without rVV10", "program": "The DFT code and BoltzTraP2 26.3.1", "known_error": "In our tests on 18 doped crystals with gaps under 1 eV in r²SCAN, it missed 76 measured coefficients by 24 μV/K in the median, and nine in ten by under 100. Our checks add no k-points between the lines that a note describes, so a value can occasionally be off by several times what they show, above all where many bands cross near an edge, as in a supercell."}, "notes": ["Each mass is that of one parabolic band with as many holes and the same conductivity or Seebeck coefficient. Those are of the holes alone, and count the undoped crystal's own among them.", "The values without an axis are for grains of all orientations side by side.", "While one sign of carrier conducts, the coefficient depends on how the relaxation time changes with energy, and not on its length. The second set of values has scattering in proportion to the density of states, which in doped crystals missed measurements by more, nearly always falling short, and sometimes had the wrong sign.", "Doping only moves the Fermi level in the static crystal's bands, which is crude at 10²¹ per cm³. Phonon drag and polarons are left out, and whether the crystal can be so doped or so heated isn't calculated."], "caution": "Some of these results are doubtful; see the notes after them.", "structure": {"cell": {"a": 5.135, "c": 17.232}, "sites": [["Ba", "4c", 0, 0.5, 0], ["Ba", "4e", 0, 0, 0.1751], ["As", "4e", 0, 0, 0.3641], ["O", "2a", 0, 0, 0]], "relaxed_in": "r²SCAN+rVV10", "starting_structure": "a calculated one from the Materials Project"}, "values": {"net_doping_per_cm3": [1e+18, 1e+19, 1e+20, 1e+21], "seebeck_coefficient_microvolt_per_K": {"300 K": [401, 214, 97, 67], "600 K": [565, 372, 213, 117], "900 K": [506, 481, 299, 154]}, "seebeck_coefficient_with_scattering_by_density_of_states_microvolt_per_K": {"300 K": [336, 149, 9, -16], "600 K": [450, 255, 79, -13], "900 K": [166, 335, 152, 17]}, "seebeck_coefficient_by_axis_microvolt_per_K": {"a": {"300 K": [400, 213, 96, 66], "600 K": [562, 369, 209, 115], "900 K": [506, 478, 296, 153]}, "c": {"300 K": [406, 220, 112, 76], "600 K": [593, 401, 244, 129], "900 K": [506, 507, 323, 164]}}, "conductivity_over_relaxation_time_1e18_per_ohm_m_s": {"300 K": [0.066, 0.63, 4.5, 20], "600 K": [0.039, 0.38, 3.2, 18], "900 K": [0.03, 0.25, 2.3, 17]}, "conductivity_over_relaxation_time_by_axis_1e18_per_ohm_m_s": {"a": {"300 K": [0.092, 0.88, 6.2, 27], "600 K": [0.054, 0.53, 4.3, 24], "900 K": [0.04, 0.33, 3.1, 22]}, "c": {"300 K": [0.015, 0.15, 1.1, 7.5], "600 K": [0.01, 0.1, 0.89, 6.5], "900 K": [0.0091, 0.075, 0.71, 5.8]}}, "undoped_seebeck_coefficient_microvolt_per_K": {"600 K": -285, "900 K": -266}, "undoped_seebeck_coefficient_with_scattering_by_density_of_states_microvolt_per_K": {"600 K": -547, "900 K": -446}, "undoped_seebeck_coefficient_by_axis_microvolt_per_K": {"a": {"600 K": -270, "900 K": -263}, "c": {"600 K": -407, "900 K": -291}}, "undoped_conductivity_over_relaxation_time_1e18_per_ohm_m_s": {"600 K": 0.00061, "900 K": 0.022}, "undoped_conductivity_over_relaxation_time_by_axis_1e18_per_ohm_m_s": {"a": {"600 K": 0.00081, "900 K": 0.029}, "c": {"600 K": 0.0002, "900 K": 0.0075}}, "undoped_carriers_of_each_sign_per_cm3": {"600 K": 4900000000000000.0, "900 K": 2.2e+17}, "fermi_level_below_the_valence_band_top_eV": {"300 K": [-0.06, 0.01, 0.12, 0.25], "600 K": [-0.2, -0.07, 0.06, 0.23], "900 K": [-0.38, -0.21, -0.02, 0.19]}, "conductivity_mass_in_electron_masses": {"300 K": [0.42, 0.45, 0.63, 1.4], "600 K": [0.71, 0.73, 0.89, 1.5], "900 K": [1.1, 1.1, 1.2, 1.7]}, "seebeck_mass_in_electron_masses": {"300 K": [0.49, 0.5, 0.75, 2.3], "600 K": [0.87, 0.9, 1.2, 2.2], "900 K": [1.4, 1.4, 1.6, 2.1]}, "highest_power_factor_over_relaxation_time_1e10_W_per_m_K2_s": {"300 K": 9.8, "600 K": 25, "900 K": 40}, "doping_at_that_power_factor_per_cm3": {"300 K": 7e+20, "600 K": 1e+21, "900 K": 1e+21}, "seebeck_coefficient_at_that_power_factor_microvolt_per_K": {"300 K": 79, "600 K": 117, "900 K": 154}, "with_a_coefficient_of_at_least_100_microvolt_per_K": {"highest_power_factor_over_relaxation_time_1e10_W_per_m_K2_s": {"300 K": 4.0}, "doping_at_that_power_factor_per_cm3": {"300 K": 9e+19}, "seebeck_coefficient_at_that_power_factor_microvolt_per_K": {"300 K": 100}}, "gap_of_these_bands_eV": 0.88}, "ground_state": {"method": "r²SCAN+rVV10", "program": "dft", "energy_above_hull_meV_per_atom": 0, "magnetic_order": "none"}, "notes_on_the_results": {"notes": ["The undoped crystal's own electrons and holes change the coefficient by 10 μV/K or more up to 10¹⁸ per cm³ at 900 K, and the second set's often at heavier doping and lower temperature too. Those values hang on the gap, and on giving electrons and holes the same relaxation time. r²SCAN usually makes a gap too narrow. HSE06 gives these bands a gap of 1.13 eV.", "The bands have a gap of 0.88 eV, against a gap of 0.97 eV without spin–orbit coupling.", "Within 0.3 eV of their top, the valence bands have maxima at the zone-boundary point k = (0, 0, 1) (one valley), at the zone-boundary point k = (0, 0, 1) (one valley, 0.17 eV lower), at Γ (one valley, 0.18 eV lower) and at a point near k = (0.24, 0, 0.99) (4 valleys, 0.20 eV lower). Here k is in the reciprocal axes of the conventional cell. Valleys with a barrier of under 15 meV between them count as one. Where two bands cross, the interpolation can make the crossing look like a valley.", "The sums count the calculated bands' states within 1.2 eV of the band edges, with BoltzTraP2's limit on the Fermi function's argument (fd._FD_XMAX) set to 60. For the second set, our script finds the mean squared velocity at each energy in bins of 0.005 meV, on up to eight randomly shifted k-meshes.", "BoltzTraP2 interpolated the bands from 192 k-points that symmetry leaves distinct, and misses further points near the edges by about 4 meV. The crystal's lattice planes lie up to 8.6 Å apart, so each k-point near a band edge was put on a line of 16 across the zone, at right angles to those planes. As a check, the sums were repeated with lines of half as many, and with a Fourier series that is smoother from one line to the next, each time with other random shifts. That changes the given tables of Seebeck coefficients and conductivities by 2% or less, with a coefficient's size taken as at least 86 μV/K and at most 500.", "The undoped values hang on the gap, and the coefficient above all on the assumption that electrons and holes have the same relaxation time. At 600 K they hold only for a perfect crystal, since a real one's defects can outnumber so few carriers. At 300 K so few carriers cross the gap that they aren't given.", "The highest power factor is sought among the dopings of 10¹⁷ to 10²¹ per cm³ that give the coefficient the carriers' own sign, and leave the Fermi level within 0.5 eV of the gap. At 600 and 900 K it is still rising at one of those limits. At 300 K its coefficient is under 100 μV/K in size, so the carriers' own conduction of heat would leave a poor thermoelectric.", "The remaining notes are on the crystal's structure and ground state.", "At its size, the gap in r²SCAN+rVV10 is typically 20 to 40% too narrow, by our tests, and can be under half the real one."]}, "run_times": {"this_property": ["r²SCAN single point, 2 runs (7 atoms): 7 s (75 k-points) and 12 s (200 k-points) on 4 vCPUs (AMD EPYC).", "r²SCAN single point with band energies, 2 runs (7 atoms, 100 k-points): 8 s (bands at 3 k-points) and 15 s (bands at 60 k-points) on 4 vCPUs (AMD EPYC).", "r²SCAN+SOC single point with band energies, 3 runs (7 atoms, 100 k-points): from 9 s (bands at 19 k-points) to 14 s (bands at 38 k-points) on 16 vCPUs (AMD EPYC), summing to 37 s.", "r²SCAN+SOC single point with band energies (7 atoms, 100 k-points, bands at 138 k-points): 3.9 min on 4 vCPUs (Intel Xeon).", "BoltzTraP2, band interpolation and Boltzmann transport, 3 runs (7 atoms, 11 bands): from 13 s to 14 s (both of those: 192 irreducible k-points) on 4 vCPUs (AMD EPYC), summing to 40 s.", "BoltzTraP2, band interpolation and search for valleys (7 atoms, 11 bands, 60 irreducible k-points): 4 s on 4 vCPUs (AMD EPYC).", "Together these used 31 vCPU-minutes."]}}